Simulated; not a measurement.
{"formula": "MgZnSe2", "space_group": "R3m", "property": "point defect", "of": {"defect": "Se vacancy", "site": ["Se", "3a", 0, 0, 0.1279]}, "method": {"name": "r²SCAN+rVV10 supercell at one k-point, searched from several starting structures in PBEsol, corrected for its size, and set against HSE06's band edges", "program": "VASP 6.6.1, with our DFT code for the band edges and the permittivity, and pydefect 0.10.1 for the correction", "known_error": "Seven anion vacancies' levels were 0.6 eV from measured ones on average; formation energies were 0.5 eV off for Schottky and Frenkel pairs, nearly all in halides, and a like calculation of neutral oxygen vacancies was 0.8 eV off."}, "notes": ["Charges from +2 to −2 were calculated, in a supercell of 48 atoms whose images lie 10.8 Å apart. There, at one mean-value k-point, away from Γ, VASP relaxed 15 defect structures with PBEsol, and then, with r²SCAN+rVV10, the best at each charge that the defect held. A relaxation stops, often at its first step in the second functional, once it is predicted to gain under 4 meV more in the first or 8 meV in the second, and that gain is counted. One that runs out of steps may have up to 50 meV left. The size correction (after Kumagai and Oba) uses a static permittivity of 7.7 to 8.2 by axis. Of two sites it is on the one that is lowest at a charge of +2, by 0.41 eV in PBEsol. Its other charges were started only there, and on another site its levels may differ.", "The remaining notes are on the crystal's structure and ground state.", "The gap in r²SCAN+rVV10 is typically 20 to 30% too narrow, by our tests."], "caution": "Some of these results are doubtful; see the notes after them.", "structure": {"cell": {"a": 4.084, "c": 20.106}, "sites": [["Mg", "3a", 0, 0, 0], ["Zn", "3a", 0, 0, 0.5001], ["Se", "3a", 0, 0, 0.1279], ["Se", "3a", 0, 0, 0.6216]], "relaxed_in": "r²SCAN+rVV10", "starting_structure": "a calculated one from the Alexandria database"}, "values": {"host_band_gap_eV": 2.77, "stable_charges": [2, 0, -2], "further_charges_may_be_stable": true, "transition_levels": [{"charges": "+2/0", "above_valence_band_eV": 1.72, "below_conduction_band_eV": 1.05}, {"charges": "0/-2", "above_valence_band_eV": 2.64, "below_conduction_band_eV": 0.12}], "formation_energy_with_fermi_level_at_valence_band_top_eV": {"+2": -0.83, "+1": 1.17, "0": 2.61, "-1": 5.27, "-2": 7.9}, "formation_energy_with_fermi_level_in_mid_gap_eV": 1.94, "growth_for_these_energies": {"favours_the_defect": "most", "chemical_potentials_from_elements_at_0_K_eV": {"Se": -1.66}, "in_equilibrium_with": ["the phases into which the crystal would decompose, in its place", "elemental Zn", "solid ZnSe from the Materials Project"]}, "opposite_growth": {"chemical_potentials_from_elements_at_0_K_eV": {"Se": -0.07}, "in_equilibrium_with": ["the phases into which the crystal would decompose, in its place", "solid MgSe from the Materials Project", "solid MgSe₂ from the Materials Project"], "adds_to_formation_energy_eV": 1.59}, "capture_of_a_carrier": {"charge_before": 0, "captures": "hole", "zero_phonon_line_eV": 1.44, "relaxation_energy_eV": 1.29, "mean_phonon_energy_meV": 12, "huang_rhys_factor": 103.6, "classical_barrier_to_nonradiative_capture_eV": 0.0, "emission_peak_if_radiative_eV": null, "emission_width_at_300_K_eV": null}}, "ground_state": {"method": "r²SCAN+rVV10", "program": "our DFT code", "energy_above_hull_meV_per_atom": 32, "magnetic_order": "none"}, "notes_on_the_results": {"notes": ["Aligned by the mean electrostatic potential, HSE06's valence-band top lies 0.33 eV below r²SCAN+rVV10's, and its conduction-band bottom 0.21 eV above r²SCAN+rVV10's, whose gap is 2.22 eV with the supercell's settings. Unless it is said below, a deep level stays put while those edges move, so its depth changes by that edge's shift.", "The level (+2/0) takes more than one electron at once (negative U), and there the charge +1 lies 0.28 eV higher. The level (0/−2) takes more than one electron at once, but there the charge −1 lies 0.02 eV higher, so near that a negative U isn't shown.", "At a charge of +2, its 3 nearest Zn (at first 2.48 Å away) move about 0.65 Å outwards, and its nearest Mg (at first 2.57 Å away) moves about 0.65 Å outwards. At a charge of 0, its 3 nearest Zn (at first 2.48 Å away) move by up to 0.6 Å outwards and 0.7 Å inwards, and its nearest Mg (at first 2.57 Å away) moves about 0.35 Å inwards. At a charge of −2, one Zn atom nearby moves 1.6 Å towards the site, and then has 2 Zn at 2.43 to 2.59 Å, 1 Se at 2.65 Å and 1 Mg at 2.89 Å.", "These energies put the crystal 32 meV per atom above its competing phases of other formulas, so it is taken as level with them, which narrows the chemical potentials' range or fixes them.", "At a charge of 0 the defect can capture a hole from the valence-band top, which frees 1.44 eV. The atoms then move, by 13.2 amu^½ Å in mass-weighted distance, and give 1.29 eV to phonons, so the emission peaks at 0.15 eV. Of that relaxation, 0.10 eV is the correction for the cell's size, mostly for the ions' polarisation beyond it. The motion and its forces are only those within the cell. By the forces that set off that motion, the phonons' mean energy is 12 meV, and so the Huang–Rhys factor is 104. That makes the band 0.30 eV wide at half its height in the cold, and 0.61 eV at 300 K. The two states' parabolas cross 0.00 eV up, which is the classical barrier to capture without light. Any error in HSE06's gap passes into these energies. This capture is at the level (+1/0), 1.44 eV above the valence-band top and 1.33 eV below the conduction-band bottom. That isn't among the levels above, since the state at a charge of +1 misses being stable by 0.28 eV where it comes nearest. In that state, with one unpaired electron and 42% of the atoms' spin on one Mg, two Zn and one Se, its 3 nearest Zn (at first 2.48 Å away) move about 0.4 Å outwards, and its nearest Mg (at first 2.57 Å away) moves about 0.25 Å inwards. Stiff modes rule the phonons' mean energy, so the Huang–Rhys factor is a lower bound. By these energies so much of what the capture frees goes to phonons that it would hardly give light, so its peak and width are only for information. In our tests in GaN, this method's emission peaks were 0.15 to 0.9 eV too low.", "That near the conduction-band bottom, and at so high a charge, (0/−2) may not lie in the gap at all, given the error of the correction for the cell's size.", "With the Fermi level less than 0.41 eV above the valence-band top its energy is below zero, so it would form until it had pushed the Fermi level back.", "The level (0/−2) lies inside r²SCAN's own conduction band, and would leave the gap if it moved with that edge to HSE06's. Only the nearest neighbours are listed, so longer bonds may be left out. HSE06 often makes so wide a gap too narrow, by a few tenths of an eV or, in the widest, by over 2 eV, so levels may lie further from one edge or both than is given, and one just inside the true gap may be missed. The edges' error also passes into the formation energies of charged states, and of those with a shallow or localised carrier.", "The remaining notes are on the crystal's structure and ground state.", "Another structure of this formula, one from Alexandria in space group Pna2_1, lies 8 meV per atom below the crystal."]}, "run_times": {"this_property": ["Our DFT code, r²SCAN single point, 2 runs (4 atoms): 5 s (108 k-points) and 8 s (500 k-points) on 4 vCPUs (AMD EPYC).", "Our DFT code, r²SCAN single point with band energies, 2 runs (4 atoms, 108 k-points): 4 s (bands at 3 k-points) and 6 s (bands at 68 k-points) on 4 vCPUs (AMD EPYC).", "Our DFT code, HSE06 single point (4 atoms, 108 k-points): 12 s on 16 vCPUs (AMD EPYC).", "Our DFT code, r²SCAN single point with band energies (4 atoms, 196 k-points, bands at 4 k-points): 4 s on 4 vCPUs (AMD EPYC).", "Our DFT code, r²SCAN DFPT Γ-point phonons, permittivity and Born charges with their ground state (4 atoms, 196 k-points, further k-points of its own for the field's response): 30 s on 4 vCPUs (AMD EPYC).", "pydefect, finite-size charge corrections, 20 runs: 2 to 4 s each on 4 vCPUs (AMD EPYC), summing to 61 s.", "Its runs, timed or not, include those on the perfect crystal, and any on an element, but not those behind its hull of competing phases."]}}